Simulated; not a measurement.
{"formula": "ZnGa2S4", "space_group": "P-42m", "property": "point defect", "of": {"defect": "Zn vacancy"}, "method": {"name": "HSE06 supercell at one k-point, with the atoms held where r²SCAN left them after a search in PBEsol, and corrected for its size", "program": "VASP 6.6.1, with our DFT code for the band gap and the permittivities, and pydefect 0.10.1 for the correction", "known_error": "This sort of defect wasn't checked systematically, but donors' levels deeper than 0.1 eV were 0.3 eV from measured ones on average, and anion vacancies' 0.5 eV; it binds localised holes less deeply than our study in r²SCAN, by up to 2 eV in the widest gaps."}, "notes": ["Charges from +2 to −2 were calculated, in a supercell of 56 atoms whose images lie 10.8 Å apart. There, at one mean-value k-point, away from Γ, VASP relaxed 25 defect structures with PBEsol, and then, with r²SCAN, the best at each charge that the defect held. A relaxation stops, often at its first step in the second functional, once it is predicted to gain under 4 meV more in the first or 8 meV in the second, and that gain is counted. One that runs out of steps may have up to 50 meV left. The size correction (after Kumagai and Oba) uses a static permittivity of 8.5 to 9.1 by axis.", "At a charge of 0 or above, the vacancy's holes can bond the anions around it in many ways. So further starting structures brought those anions together, or moved one towards the empty site. The most promising new structures, if any, were also relaxed in r²SCAN, and count where it finds them clearly lower. A still lower one isn't ruled out.", "The remaining notes are on the crystal's structure and ground state.", "A real form can lie above another if it is made at high pressure or temperature. DFT can also misrank two forms, as r²SCAN puts rutile above anatase, and hcp Co above bcc.", "The gap in r²SCAN is typically 20 to 30% too narrow, by our tests."], "caution": "Some of these results are doubtful; see the notes after them.", "values": {"host_band_gap_eV": 3.17, "stable_charges": [2, 0, -2], "further_charges_may_be_stable": true, "transition_levels": [{"charges": "+2/0", "above_valence_band_eV": 0.92, "below_conduction_band_eV": 2.26}, {"charges": "0/-2", "above_valence_band_eV": 1.56, "below_conduction_band_eV": 1.62}]}, "structure": {"cell": {"a": 5.191, "c": 5.387}, "sites": [["Zn", "1a", 0, 0, 0], ["Ga", "2f", 0.5, 0, 0.5], ["S", "4n", 0.2621, 0.2621, 0.2453]], "relaxed_in": "r²SCAN", "starting_structure": "a calculated one from the Materials Project"}, "ground_state": {"method": "r²SCAN", "program": "our DFT code", "energy_above_hull_meV_per_atom": 9, "magnetic_order": "none"}, "notes_on_the_results": {"notes": ["VASP then ran HSE06 on five of the defect's structures and on the perfect cell, with the atoms held. Those are the states that were stable in r²SCAN or might become so, and the hybrid hasn't tested any other charge. The valence-band top is the perfect cell's highest level, moved by r²SCAN's step from its k-point to the true top, and the gap of 3.2 eV is HSE06's by our DFT code.", "As the Fermi level rises through the gap, the defect's charge goes from +2 to 0, then −2. (+2/0) lies 0.92 eV above the valence-band top and 2.26 eV below the conduction-band bottom. It takes more than one electron at once, and there the charge +1 lies at most 0.92 eV higher (which is what a free hole adds to the charge of 0), so the size of any negative U isn't known. (0/−2) lies 1.56 eV above the valence-band top and 1.62 eV below the conduction-band bottom. It takes more than one electron at once, but there the charge −1 lies 0.07 eV higher, so near that a negative U isn't shown.", "Counting from the valence-band top, the study from r²SCAN's energies, in the same gap, has (+2/0) at 0.79 eV; (0/−1) unsettled at 1.19 eV; (−1/−2) at 1.68 eV. That study's energy at a charge of −1 isn't plain r²SCAN's, whose self-interaction tends to spread a carrier. The trapped hole's energy is taken from its orbital, as calculated in the same structure without that carrier.", "At a charge of −2, its 4 nearest S (at first 2.33 Å away) move about 0.05 Å inwards. At a charge of 0, its 4 nearest S (at first 2.33 Å away) move by up to 0.5 Å inwards, and two S have formed a bond of 2.09 Å. At a charge of +2, its 4 nearest S (at first 2.33 Å away) move about 0.45 Å inwards, and 4 atoms have between them formed 2 S–S bonds of 2.10 Å.", "With self-interaction taken out, the study in r²SCAN traps a hole 1.68 eV from the valence-band top, at a charge of −1. Methods can differ by half an eV or more on such a carrier, even on one structure.", "HSE06 often makes so wide a gap too narrow, by a few tenths of an eV or, in the widest, by over 2 eV, so levels may lie further from one edge or both than is given, and one just inside the true gap may be missed.", "The remaining notes are on the crystal's structure and ground state.", "The crystal lies 9 meV per atom above another structure of this formula, one from the Materials Project in space group I-4."]}, "run_times": {"this_property": ["Our DFT code, r²SCAN single point (7 atoms, 54 k-points): 8 s on 4 vCPUs (Intel Xeon).", "Our DFT code, HSE06 single point with band energies, 2 runs (7 atoms, 54 k-points): 19 s (bands at 1 k-point) and 43 s (bands at 4 k-points) on 16 vCPUs (Intel Xeon).", "Our DFT code, r²SCAN single point with band energies (7 atoms, 128 k-points, bands at 4 k-points): 9 s on 4 vCPUs (Intel Xeon).", "Our DFT code, r²SCAN DFPT Γ-point phonons, permittivity and Born charges with their ground state (7 atoms, 96 k-points, further k-points of its own for the field's response): 44 s on 4 vCPUs (AMD EPYC 9R45).", "pydefect, finite-size charge corrections, 32 runs: 2 to 6 s each on 4 vCPUs, summing to 79 s.", "Its runs, timed or not, include those on the perfect crystal, and the semilocal search for the defect's structures."]}}